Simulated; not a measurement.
{"fragment": "CH3Cl", "formula": "CH3Cl", "face": "Al₃Ta(110)", "about": "Part of a network of reactions for the thermal atomic layer deposition of Al3Ta on itself. The slab was cut from the crystal at rev-vdW-DF2's lattice (a = 3.846, c = 8.550 Å), and is 8.1 Å thick, with its lowest 57% of atoms held and Al outermost. In rev-vdW-DF2 it had the lowest surface energy of 23 endings of 9 low-index faces that aren't polar, each in its smallest cell, at chemical potentials midway between those of the film's equilibria with its two neighbouring solids. In rev-vdW-DF2's tests of this slab with Cl, CO and an adatom, a finer k-mesh than the energies' moved an energy of adsorption by up to 0.01 eV (0.7%), a wider cell (where the site was the same) by 0.01 eV (0.6%), and more held layers by 0.04 eV (2.3%), where the percentages are of those energies' mean size.", "method": "Plane-wave PAW DFT. rev-vdW-DF2 made the structures and vibrations, from starts that learned potentials proposed, and r²SCAN+rVV10, optB88-vdW and RPBE are single points on those structures. optB88-vdW is close kin to rev-vdW-DF2, so their agreement shows little, and RPBE has no dispersion, so it binds large fragments too weakly. A star marks what is adsorbed. Each fragment is alone in its cell on a clean face, where a film that grows is crowded and rough. Energies are electronic, with no zero-point energy unless they say so. The slab is Al66Ta18, with its lowest 48 atoms held, in a cell of 1.40 nm² by 25 Å, with a dipole correction. Its k-mesh is 2×2 shifted for structures and 3×3 for energies, which are extrapolated from a Gaussian smearing of 0.2 eV. Each energy had a search for lower electronic states. rev-vdW-DF2's also tested for a magnet, and the other methods have spin only where it found one. Free molecules and solids were relaxed in rev-vdW-DF2 too, in cells and meshes of their own, and each method has one cutoff for them and the slab. Atoms count as bonded within 1.22 times the sum of their covalent radii plus 0.1 Å, and hollows of different stacking aren't told apart. Wavenumbers are with the slab held still, so by the reduced mass the stretch of a bond to one of its atoms is too low, by up to about half where that atom is much the lighter.", "search": "The learned potential PET-MAD relaxed 40 starts, which were made by docking it at random sites. It then tried 16 changes to the lowest. Another learned potential relaxed 96 more starts. DFT relaxed 5 of the proposed structures.", "known_errors": ["Against 9 binding energies of H, O and small molecules on Ru, Rh and Ir, derived from measurements, the mean absolute error was 0.33 eV (29% of the mean size) in rev-vdW-DF2, 0.49 (43%) in r²SCAN+rVV10, 0.33 (29%) in optB88-vdW and 0.29 (25%) in RPBE. In rev-vdW-DF2, all of them were too strong. RPBE's error is mostly that of NH₃ and two alkanes, which it binds too weakly or not at all. In rev-vdW-DF2, 7 differences between them of over 0.2 eV (0.61 on average) were 25% off, and 100% had the right sign. So rev-vdW-DF2 missed our pass mark (0.2 eV and 25%, with differences under 50% off and 85% right in sign). Trends between faces are barely tested. No measured case had a halogen, a precursor or a large ligand, or was on Mo or a compound.", "A random 75 early fragments were searched again, about three times as hard and from another seed. In rev-vdW-DF2 that found a state over 0.1 eV lower (3% of a mean formation energy) in 6 of them, by at most 0.8 eV. The larger ones among them had had about 50 to 65 starts on PET-MAD, where later ones have 112."], "adsorption_energy_eV": {"reaction": "CH3Cl(g) → CH3Cl*", "rev-vdW-DF2": -0.35, "r²SCAN+rVV10": -0.37, "optB88-vdW": -0.38, "RPBE": 0.02, "range": "0.40 eV, 143% of their mean size (0.03 eV without RPBE)", "signs": "too near zero to tell"}, "formation_energy_eV": {"reaction": "CH4(g) + HCl(g) → CH3Cl* + H2(g)", "rev-vdW-DF2": 0.5, "r²SCAN+rVV10": 0.58, "optB88-vdW": 0.44, "RPBE": 0.96, "range": "0.52 eV, 84% of their mean size (0.14 eV without RPBE)", "signs": "agree"}, "desorption": {"about": "Whole, by detailed balance with an ideal gas, assuming that every collision sticks with no barrier, on 15 sites a nm². It may react sooner. The adsorbate's atoms vibrate harmonically on a rigid slab, with imaginary modes and those under 50 cm⁻¹ raised to that, which understates the entropy of what is loosely bound.", "°C": [200, 300, 400], "rev-vdW-DF2_zero_point_change_on_adsorbing_eV": 0.02, "free_energy_of_adsorption_at_10_Pa_eV": {"rev-vdW-DF2": [0.69, 0.89, 1.09], "r²SCAN+rVV10": [0.67, 0.87, 1.07], "optB88-vdW": [0.65, 0.86, 1.05]}, "log10_rate_constant_per_s": {"rev-vdW-DF2": [11.4, 11.8, 12.1], "r²SCAN+rVV10": [11.2, 11.7, 12.0], "optB88-vdW": [11.0, 11.5, 11.9], "range": [0.4, 0.3, 0.2]}, "unbound_at_this_structure_or_too_weakly_bound_for_a_rate_in": ["RPBE"]}, "in_rev-vdW-DF2": {"bonded": "Cl to 1 Al", "bonds_to_the_slab_Å": {"Cl5–Al(s)": [2.76]}, "own_bonds_Å": {"C1–H2": 1.09, "C1–H3": 1.09, "C1–H4": 1.1, "C1–Cl5": 1.81}, "bader_charge_e": -0.06, "bader_charges_e": {"C1": 0.1, "H2": 0.06, "H3": 0.06, "H4": 0.07, "Cl5": -0.34}, "work_function_eV": {"clean": 4.01, "with_it": 3.6}, "largest_move_of_a_slab_atom_Å": 0.03, "wavenumbers_cm-1": "23 34 50 73 86 134 659 991 1000 1319 1417 1420 2951 3057 3091", "structure_Å": "C1 0.00 0.00 3.27; H2 -0.58 -0.68 3.89; H3 0.85 0.43 3.81; H4 0.33 -0.49 2.34; Cl5 -1.09 1.36 2.79; Al(s) -1.01 1.47 0.03"}, "run_times": ["a search for a fragment's poses with the learned potential PET-MAD (89 atoms): 166 s on 16 vCPUs (AMD EPYC).", "relaxations with a learned potential, and not DFT (89 atoms): 22 s on one shared H100.", "rev-vdW-DF2 relaxation of a slab, 6 runs (84 to 89 atoms): 35 to 373 s each on 16 vCPUs (AMD EPYC, Intel Xeon).", "rev-vdW-DF2 single point on a slab, with a search for lower electronic states, 3 runs (84 to 89 atoms): 18 to 246 s each on 16 vCPUs (AMD EPYC).", "r²SCAN+rVV10 single point on a slab, with a search for lower electronic states, 2 runs (84 to 89 atoms): 126 to 158 s each on 16 vCPUs (AMD EPYC).", "optB88-vdW single point on a slab, with a search for lower electronic states, 2 runs (84 to 89 atoms): 29 to 55 s each on 16 vCPUs (AMD EPYC).", "RPBE single point on a slab, with a search for lower electronic states, 2 runs (84 to 89 atoms): 28 to 42 s each on 16 vCPUs (AMD EPYC).", "rev-vdW-DF2 force constants of an adsorbate by finite differences in the DFT code (89 atoms): 438 s on 16 vCPUs (AMD EPYC)."]}